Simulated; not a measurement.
{"formula": "Ta2NiS5", "space_group": "Cmcm", "property": "an insulator's gap by self-consistent GW, the same whatever the starting functional", "method": {"name": "QSGW, starting from the crystal as relaxed in HSE06", "program": "Our DFT code; VASP 6.6.1", "in_general": "Quasiparticle self-consistent GW iterates the levels and orbitals until they reproduce themselves, so it doesn't depend on the starting functional. Its screening lacks the attraction between electrons and holes and is too weak, so its gaps were 0.55 eV wider than measured ones on average over 154 crystals (Großmann and colleagues, 2025). Spin–orbit coupling and phonons, which both narrow gaps, are left out. Our DFT code calculates the first step and VASP the further cycles. Our own scripts extrapolate the first step in plane waves and k-points, add the cycles' change, corrected for their coarse mesh, and interpolate onto denser bands."}, "structure": {"cell": {"a": 3.425, "b": 13.745, "c": 15.118}, "sites": [["Ni", "4c", 0, 0.2005, 0.25], ["Ta", "8f", 0, 0.2765, 0.61], ["S", "4c", 0, 0.8078, 0.25], ["S", "8f", 0, 0.1024, 0.1343], ["S", "8f", 0, 0.3378, 0.0505]], "relaxed_in": "HSE06", "starting_structure": "a calculated one from the Materials Project"}, "values": {"band_gap_by_QSGW_in_eV": null, "least_direct_gap_by_QSGW_in_eV": null}, "notes_on_the_results": {"notes": ["QSGW: no result. The electrons did not reach self-consistency.", "Its first step, G₀W₀ from HSE06 by our DFT code, gives a gap of 0.46 eV without spin–orbit coupling, with a numerical error of about ±0.06 eV. If the gap lies between d levels of Ni, it is among the least sure in GW, and two starts can differ by over 0.5 eV. Spin–orbit coupling on Ta can narrow the gap by tenths of an eV or more where its p or d states form a band edge, above all a degenerate one."]}, "run_times": {"this_calculation": ["Our DFT code, G₀W₀@HSE06 quasiparticle energies with their ground state, 3 runs (16 atoms): from 33 s (3 k-points, 971 bands, 105 eV screening cutoff) to 1.7 min (3 k-points, 1,814 bands, 165 eV screening cutoff) on 16 vCPUs, summing to 3.5 min.", "Our DFT code, G₀W₀@HSE06 quasiparticle energies with their ground state, 2 runs (16 atoms): 87 s (3 k-points, 3,489 bands, 260 eV screening cutoff) and 90 s (40 k-points, 882 bands, 100 eV screening cutoff) on 60 vCPUs (AMD EPYC).", "Our DFT code, G₀W₀@HSE06 quasiparticle energies with their ground state (16 atoms, 3 k-points, 882 bands, 100 eV screening cutoff): 35 s on 4 vCPUs (AMD EPYC).", "Our DFT code, r²SCAN single point with band energies (16 atoms, 160 k-points, bands at 1 k-point): 19 s on 4 vCPUs (AMD EPYC)."]}}